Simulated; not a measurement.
{"formula": "K2GeTeS2", "space_group": "C2/m", "property": "Bader charges", "method": {"name": "r²SCAN+rVV10, with Bader's analysis of the density", "program": "our DFT code", "known_error": "In our tests on over 100 crystals, our DFT code's and VASP's mean charges of an element differed by 0.01 e in the median, and by about 0.3 e at most, in perchlorates, where our DFT code's match a calculation with all the electrons."}, "notes": ["Sites are numbered by element in the order of the structure's list, and are given only where an element's atoms differ by 0.05 e or more.", "A Bader charge is not an oxidation state: in a salt it's usually smaller, and in an alloy it also counts how the atoms share the space.", "Our own script averages the atoms' charges, and gives any maximum of the density on a bond between two like atoms of a non-metal or metalloid to those atoms.", "The values leave out spin–orbit coupling.", "The remaining notes are on the crystal's structure and ground state.", "The gap in r²SCAN+rVV10 is typically 20 to 30% too narrow, by our tests."], "structure": {"cell": {"a": 13.405, "b": 6.881, "c": 9.85, "beta": 126.06}, "sites": [["K", "4i", 0.0746, 0, 0.3688], ["K", "4i", 0.2727, 0, 0.145], ["Ge", "4i", 0.3795, 0, 0.817], ["Te", "4i", 0.3981, 0, 0.5766], ["S", "4g", 0, 0.2533, 0], ["S", "4i", 0.2018, 0, 0.7738]], "relaxed_in": "r²SCAN+rVV10", "starting_structure": "a calculated one, made by putting other elements into a structure from the Materials Project or the Crystallography Open Database and relaxing it with the learned potential PET-OMat"}, "values": {"mean_charges_e": {"K": 0.82, "Ge": 1.13, "Te": -0.74, "S": -1.02}, "charges_of_unlike_sites_e": {"S1": -0.96, "S2": -1.08}, "mean_basin_volumes_Å3": {"K": 22.6, "Ge": 15.3, "Te": 50.5, "S": 36.3}}, "ground_state": {"method": "r²SCAN+rVV10", "program": "our DFT code", "energy_above_hull_meV_per_atom": 14, "magnetic_order": "none"}, "run_times": {"this_property": ["Our DFT code, r²SCAN+rVV10 single point with Bader charges (12 atoms, 108 k-points): 15 s on 16 vCPUs (Intel Xeon)."]}}